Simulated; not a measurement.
{"formula": "La8Si5Sb", "space_group": "I-4", "property": "relaxed structure and formation energy", "method": {"name": "r²SCAN", "program": "dft", "known_error": "On alloys and other crystals with few anions or none in our tests, it missed measured formation enthalpies by 0.05 eV per atom and volumes by 1.5% on average. Its competing phases and elements may have used any of our builds. Put on one zero, their energies agreed within 0.13 meV per atom in nine of ten, but about one magnetic run in fifty ended in another state."}, "notes": ["A learned potential took the relaxation's first steps, and DFT finished it. No distortion of lower symmetry was looked for, except any that an order of spins or orbitals brings, so the crystal may be unstable against one.", "The values with spin–orbit coupling rest on a further run, with no atom moved. All the others leave it out.", "The hull is built from a list of measured and predicted phases of these elements, in the same method. Most of those were relaxed by a learned potential and then loosely by DFT, which in a few left the potential's cell as it was.", "The states at the Fermi level are averaged over about 0.1 eV.", "A label such as La1 counts that element's sites, in the structure's order.", "The formation energy is relative to double hcp La, diamond Si and rhombohedral Sb.", "Our list of phases has no other structure of this formula, so none was compared."], "values": {"formation_energy_eV_per_atom": -0.857, "energy_above_hull_meV_per_atom": 4, "cohesive_energy_eV_per_atom": 4.95, "band_gap_eV": 0.0, "states_at_fermi_level_per_eV_per_atom": 0.71, "unenhanced_sommerfeld_coefficient_mJ_per_K2_per_mol_of_atoms": 1.68, "density_g_per_cm3": 5.47, "volume_Å3_per_atom": 29.78, "magnetic_order": "none", "formation_energy_with_spin_orbit_eV_per_atom": -0.859, "band_gap_with_spin_orbit_eV": 0.0, "states_at_fermi_level_with_spin_orbit_per_eV_per_atom": 0.71, "dimensions_of_bonding": 3, "is_polar": false, "nearest_neighbours_Å": {"La–Si": 3.05, "La–Sb": 3.21}, "neighbours": {"La1": "5 Si at 3.05 to 3.48 Å, 1 Sb at 3.48 Å and 4 La at 3.64 to 3.97 Å", "La2": "5 Si at 3.07 to 3.44 Å, 1 Sb at 3.21 Å and 4 La at 3.50 to 3.97 Å", "Si1": "8 La (4 at 3.08 and 4 at 3.41 Å)", "Si2": "8 La at 3.05 to 3.48 Å", "Sb": "8 La (4 at 3.21 and 4 at 3.48 Å)"}, "lowest_mixture_of_other_formulas": [{"formula": "La4Si3", "space_group": "I-43d", "share_of_atoms": 0.8, "formation_energy_eV_per_atom": -0.762, "structure_is_by_analogy": true}, {"formula": "La5SiSb2", "space_group": "Pnma", "share_of_atoms": 0.114, "formation_energy_eV_per_atom": -1.052, "structure_is_by_analogy": true}, {"formula": "LaSb", "space_group": "Fm-3m", "share_of_atoms": 0.086, "formation_energy_eV_per_atom": -1.534, "structure_is_from": "the Materials Project"}], "energy_above_that_mixture_meV_per_atom": 4}, "structure": {"cell": {"a": 9.427, "c": 9.383}, "sites": [["La", "8g", 0.0657, 0.3134, 0.9373], ["La", "8g", 0.0695, 0.1723, 0.3115], ["Si", "2a", 0, 0, 0], ["Si", "8g", 0.1263, 0.2492, 0.6242], ["Sb", "2c", 0, 0.5, 0.25]], "relaxed_in": "r²SCAN", "before_relaxation": {"source": "a guess, made by putting other elements into another crystal's structure, and relaxing or resizing it with learned potentials", "space_group": "I-4", "cell": {"a": 9.308, "c": 9.316}, "sites": [["La", "8g", 0.0692, 0.3153, 0.9387], ["La", "8g", 0.0719, 0.1712, 0.311], ["Si", "2a", 0, 0, 0], ["Si", "8g", 0.1268, 0.25, 0.6235], ["Sb", "2c", 0, 0.5, 0.25]]}}, "notes_on_the_results": {"notes": ["The relaxed crystal is itself among the listed phases, one built by analogy with a form of La₈Sn₅Sb.", "No lower state came from starting with parallel spins."]}, "run_times": {"relaxation_and_ground_state": ["The learned potential PET-MAD, first guess at the structure, which DFT may not use (14 atoms): 10 s on 4 vCPUs (AMD EPYC).", "r²SCAN single point, 2 runs (14 atoms): 24 s (108 k-points, light settings) and 36 s (3×3×3 k-mesh, spin-polarised) on 4 vCPUs (AMD EPYC).", "r²SCAN single point, 3 runs (14 atoms): from 14 s to 19 s (both of those: 108 k-points, spin-polarised, light settings) on 16 vCPUs (AMD EPYC), summing to 50 s.", "r²SCAN relaxation (14 atoms, 96 k-points, 5 steps): 24 s on 16 vCPUs (AMD EPYC).", "r²SCAN single point with band energies (14 atoms, 108 k-points, bands at 89 k-points): 35 s on 16 vCPUs (AMD EPYC).", "r²SCAN single point with density of states (14 atoms, 45 k-points, 360-point k-mesh for the density of states): 18 s on 16 vCPUs (AMD EPYC).", "r²SCAN+SOC single point with density of states (14 atoms, 45 k-points, 360-point k-mesh for the density of states): 52 s on 16 vCPUs (AMD EPYC).", "Together these used 52 vCPU-minutes."]}}